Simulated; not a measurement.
{"formula": "GeSi", "space_group": "F-43m", "property": "point defect", "of": {"defect": "interstitial O"}, "method": {"name": "HSE06 supercell at one k-point, with the atoms relaxed from where r²SCAN left them after a search in PBEsol, and corrected for its size, with r²SCAN's changes of energy in a larger supercell of 128 atoms", "program": "VASP 6.6.1, with our DFT code for the band gap and the permittivities, and pydefect 0.10.1 for the correction", "known_error": "This sort of defect wasn't checked systematically, but donors' levels deeper than 0.1 eV were 0.3 eV from measured ones on average, and anion vacancies' 0.5 eV; those tests had no larger supercell and no relaxation in the hybrid. This method failed a later check on impurities of many sorts, though it would have passed without the cases in Ge. It missed 11 of 52 measured levels, and we allowed at most a fifth. With each missed one put at a band edge, it was off by 17% of the gap on average, and a guess of mid-gap by 24%. That leaves out 54 more, which it hadn't settled or hadn't been run for. Of the 33 in hosts other than Ge it missed 2, and was off by 9%, against that guess's 24%."}, "notes": ["Charges from 0 to −2 were calculated, in a supercell of 54 atoms whose images lie 11.8 Å apart. There, at one mean-value k-point, away from Γ, VASP relaxed twelve defect structures with PBEsol, and then, with r²SCAN, the best at each charge that the defect held. A relaxation stops, often at its first step in the second functional, once it is predicted to gain under 4 meV more in the first or 8 meV in the second, and that gain is counted. One that runs out of steps may have up to 50 meV left. The size correction (after Kumagai and Oba) uses a static permittivity of 13.0.", "Only its likeliest places were calculated, so a lower one may have been missed. Only the nearest neighbours are listed, so longer bonds may be left out."], "caution": "Some of these results are doubtful; see the notes after them.", "structure": {"cell": {"a": 5.545}, "sites": [["Ge", "4a", 0, 0, 0], ["Si", "4c", 0.25, 0.25, 0.25]], "relaxed_in": "r²SCAN", "starting_structure": "a calculated one from the Materials Project"}, "values": {"host_band_gap_eV": 1.1, "stable_charges": [0], "further_charges_may_be_stable": true, "transition_levels": []}, "ground_state": {"method": "r²SCAN", "program": "our DFT code", "energy_above_hull_meV_per_atom": 13, "magnetic_order": "none"}, "notes_on_the_results": {"notes": ["VASP then relaxed the perfect cell and two of the defect's structures in HSE06, on the same lattice. The perfect cell's atoms hardly moved. The valence-band top is the perfect cell's highest level, moved by r²SCAN's step from its k-point to the true top, and the gap of 1.1 eV is HSE06's by our DFT code.", "With r²SCAN, VASP also relaxed the states that are stable or nearly so in a larger supercell, of 128 atoms whose images lie 15.7 Å apart, and corrected them likewise. That changed their energies by +0.19 eV at 0. HSE06 wasn't run in that cell, and its energies at those charges are given the same changes.", "The defect is neutral at every Fermi level, with no level found in the gap. No positive state was found to be stable in the gap. No negative state was found to be stable in the gap (though the crossing (0/−2) lies only 0.48 eV inside the conduction band).", "Counting from the valence-band top, the study from r²SCAN's energies, in the same gap, has no level in the gap.", "At a charge of 0, it has 1 Si at 1.62 Å and 1 Ge at 1.82 Å.", "The defect's own relaxation in HSE06 gained 0.01 eV at 0 and 0.02 eV at −2.", "No run was made at a positive charge, since the search stops where PBEsol shows no level of the defect's own for more holes, so such a state isn't ruled out.", "Another form of this crystal is 5 meV per atom lower, so this one may be unstable to a distortion that this supercell can't hold.", "The functionals r²SCAN, HSE06 and DD-RSH-CAM agree that this defect stays neutral, with no donor or acceptor level. Further charges may be stable in each. These results aren't independent: each hybrid starts from r²SCAN's structures and spins and tries no other charge, and r²SCAN takes HSE06's band edges.", "Across a series of dopants between the atoms in this crystal, r²SCAN and HSE06 agree on the trend of the levels that both give as values. Among 7 dopants, 25 pairs of those levels have the same charges and lie at least 5% of the gap apart in some functional, and both put 25 of these pairs in the same order. That leaves out any level that one of them doesn't settle, on which they may agree less. On whether a dopant can turn positive, negative, both or neither anywhere in the gap, they agree for 14 of the 14 whose stable charges both give. DD-RSH-CAM has too few of those levels to be compared.", "The remaining notes are on the crystal's structure and ground state.", "At its size, the gap in r²SCAN is typically 20 to 40% too narrow, by our tests, and can be under half the real one."]}, "run_times": {"this_property": ["Our DFT code, r²SCAN single point (2 atoms, 6×6×6 k-mesh): 2 s on 4 vCPUs (AMD EPYC 9R05).", "Our DFT code, HSE06 single point with band energies (2 atoms, 7×7×7 k-mesh, bands at 3 k-points): 6 s on 16 vCPUs (AMD EPYC).", "Our DFT code, r²SCAN single point with band energies (2 atoms, 432 k-points, bands at 4 k-points): 3 s on 4 vCPUs (Intel Xeon 6975P-C).", "Our DFT code, r²SCAN DFPT Γ-point phonons, permittivity and Born charges with their ground state (2 atoms, 7×7×7 k-mesh, 10×10×10 k-mesh for the density and further k-points of its own for the field's response): 12 s on 4 vCPUs (Intel Xeon 6975P-C).", "pydefect, finite-size charge corrections, 7 runs: 2 to 3 s each on 4 vCPUs (AMD EPYC), summing to 15 s.", "Its runs, timed or not, include those on the perfect crystal, and the semilocal search for the defect's structures."]}}